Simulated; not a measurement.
{"formula": "Y2ZnSe4", "space_group": "Fd-3m", "property": "point defect", "of": {"defect": "Se vacancy"}, "method": {"name": "r²SCAN+rVV10 supercell at one k-point, searched from several starting structures in PBEsol, corrected for its size, and set against HSE06's band edges", "program": "VASP 6.6.1, with our DFT code for the band edges and the permittivity, and pydefect 0.10.1 for the correction", "known_error": "Seven anion vacancies' levels were 0.6 eV from measured ones on average; formation energies were 0.5 eV off for Schottky and Frenkel pairs, nearly all in halides, and a like calculation of neutral oxygen vacancies was 0.8 eV off."}, "notes": ["Charges from +2 to 0 were calculated, in a supercell of 56 atoms whose images lie 11.4 Å apart. There, at one mean-value k-point, away from Γ, VASP relaxed seven defect structures with PBEsol, and then, with r²SCAN+rVV10, the best at each charge that the defect held. A relaxation stops, often at its first step in the second functional, once it is predicted to gain under 4 meV more in the first or 8 meV in the second, and that gain is counted. One that runs out of steps may have up to 50 meV left. The size correction (after Kumagai and Oba) uses a static permittivity of 14.6.", "Only the nearest neighbours are listed, so longer bonds may be left out.", "The remaining notes are on the crystal's structure and ground state.", "A real form can lie above another if it is made at high pressure or temperature. DFT can also misrank two forms, as r²SCAN puts rutile above anatase, and hcp Co above bcc."], "caution": "Some of these results are doubtful; see the notes after them.", "structure": {"origin_choice": 2, "cell": {"a": 11.412}, "sites": [["Y", "16c", 0, 0, 0], ["Zn", "8b", 0.375, 0.375, 0.375], ["Se", "32e", 0.2492, 0.2492, 0.2492]], "relaxed_in": "r²SCAN+rVV10", "starting_structure": "a calculated one from the Materials Project"}, "values": {"host_band_gap_eV": 1.06, "stable_charges": [2, 1, 0], "further_charges_may_be_stable": true, "transition_levels": [{"charges": "+2/+1", "above_valence_band_eV": 1.0, "below_conduction_band_eV": 0.06, "kind": "shallow donor"}, {"charges": "+1/0", "above_valence_band_eV": 1.04, "below_conduction_band_eV": 0.01, "kind": "shallow donor"}], "formation_energy_with_fermi_level_at_valence_band_top_eV": {"+2": -0.46, "+1": 0.54, "0": 1.59}, "formation_energy_with_fermi_level_in_mid_gap_eV": 0.6, "growth_for_these_energies": {"favours_the_defect": "most", "chemical_potentials_from_elements_at_0_K_eV": {"Se": -1.66}, "in_equilibrium_with": ["the phases into which the crystal would decompose, in its place", "elemental Zn", "solid ZnSe from the Materials Project"]}, "opposite_growth": {"chemical_potentials_from_elements_at_0_K_eV": {"Se": -0.23}, "in_equilibrium_with": ["the phases into which the crystal would decompose, in its place", "solid Y₂Se₃ from the Materials Project", "solid Y₈Se₁₅ (structure by analogy)"], "adds_to_formation_energy_eV": 1.42}}, "ground_state": {"method": "r²SCAN+rVV10", "program": "our DFT code", "energy_above_hull_meV_per_atom": 47, "magnetic_order": "none"}, "notes_on_the_results": {"notes": ["Aligned by the mean electrostatic potential, HSE06's valence-band top lies 0.28 eV below r²SCAN+rVV10's, and its conduction-band bottom 0.16 eV above r²SCAN+rVV10's, whose gap is 0.62 eV with the supercell's settings. Unless it is said below, a deep level stays put while those edges move, so its depth changes by that edge's shift.", "The level (+2/+1) is shallow: no deeper state of its electron was found by a search that began in PBEsol, and a hydrogen-like model with a calculated band mass of 0.22 free-electron masses binds it by roughly 0.055 eV. The level (+1/0) is shallow: no deeper state of its electron was found by a search that began in PBEsol, and a hydrogen-like model with a calculated band mass of 0.22 free-electron masses binds it by roughly 0.014 eV.", "At a charge of +2, its nearest Zn (at first 2.49 Å away) moves about 0.9 Å outwards, and its 3 nearest Y (at first 2.84 Å away) move about 0.35 Å outwards.", "At a charge of 0 it or the atoms near it can rearrange, but the best such structure that was found misses being stable by 0.78 eV where it comes nearest: one Zn atom nearby moves 1.6 Å towards the site, and then has 4 Se at 3.19 to 3.82 Å and 3 Y at 3.46 to 3.81 Å.", "These energies put the crystal 47 meV per atom above its competing phases of other formulas, so it is taken as level with them, which narrows the chemical potentials' range or fixes them.", "No run was made at a negative charge, since the search stops where PBEsol shows no level of the defect's own for more electrons, so such a state isn't ruled out.", "With the Fermi level less than 0.23 eV above the valence-band top its energy is below zero, so it would form until it had pushed the Fermi level back.", "The remaining notes are on the crystal's structure and ground state.", "Another structure of this formula, one built by analogy with a form of Y₂ZnS₄, in space group Pnma, lies 24 meV per atom below the crystal.", "At its size, the gap in r²SCAN+rVV10 is typically 20 to 40% too narrow, by our tests, and can be under half the real one."]}, "run_times": {"this_property": ["Our DFT code, r²SCAN single point, 2 runs (14 atoms): 7 s (3×3×3 k-mesh) and 12 s (5×5×5 k-mesh) on 4 vCPUs (AMD EPYC).", "Our DFT code, r²SCAN single point with band energies, 2 runs (14 atoms, 4×4×4 k-mesh): 11 s (bands at 2 k-points) and 21 s (bands at 32 k-points) on 4 vCPUs (AMD EPYC).", "Our DFT code, HSE06 single point (14 atoms, 4×4×4 k-mesh): 40 s on 16 vCPUs (Intel Xeon).", "Our DFT code, r²SCAN single point with band energies (14 atoms, 4×4×4 k-mesh, bands at 4 k-points): 13 s on 4 vCPUs (Intel Xeon).", "Our DFT code, r²SCAN DFPT Γ-point phonons, permittivity and Born charges with their ground state (14 atoms, 5×5×5 k-mesh, 7×7×7 k-mesh for the density and further k-points of its own for the field's response): 74 s on 16 vCPUs (AMD EPYC).", "pydefect, finite-size charge corrections, 6 runs: 2 to 3 s each on 4 vCPUs, summing to 14 s.", "Its runs, timed or not, include those on the perfect crystal, and any on an element, but not those behind its hull of competing phases."]}}